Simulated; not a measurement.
{"formula": "ZrRh4Sn6", "space_group": "I-42m", "property": "orbital make-up of the electronic states", "method": {"name": "r²SCAN, with Löwdin's projections of the states", "program": "our DFT code", "known_error": "In our tests on 61 crystals, our DFT code and VASP agreed within 0.05 eV on a centre and 1 point on a share nine times in ten, but another choice of orbitals often changes a share by 10 to 60% of itself, and typically moves a centre by 0.1 eV, or by 0.3 for an early metal's d and 0.7 for a metal's p."}, "notes": ["Our DFT code projects the states on free atoms' orbitals, made orthogonal by Löwdin's method, and our own script averages over energy, so counts and shares are approximate.", "A shell's centre is the mean energy of the middle 80% of its filled states, over all its element's atoms, and its marks are the means around their 10% and 90% points. Its count includes its share of the bonds, so a formally empty shell has one too.", "Energies are from the Fermi level, and states are counted down to −12 eV, or −17 for Zr 4d, Sn 5s and Sn 5p. A shell may have gaps between its marks, so its centre is a mean and needn't be a level. Weight in a distant band can pull a mark far out, and the centre too.", "Densities of states are of both spins, and are converged to about 5%, except beside narrow peaks and in dips. Those at the Fermi level are averaged over about 0.1 eV, so beside a steep edge they take in its tail.", "The rest of the states lies in shells that aren't named, such as most elements' outer s, or in no orbital, as between the atoms. Most metals' empty p shells aren't projected on, so their neighbours' counts and shares take in part of that weight.", "These states are calculated without spin–orbit coupling, which would split Sn 5p."], "values": {"filled_shells": {"Zr 4d": {"electrons_per_atom": 2.8, "centre_eV": -2.38, "lower_mark_eV": -5.9, "upper_mark_eV": -0.3}, "Rh 4d": {"electrons_per_atom": 8.5, "centre_eV": -3.12, "lower_mark_eV": -5.2, "upper_mark_eV": -1.6}, "Sn 5s": {"electrons_per_atom": 1.4, "centre_eV": -8.07, "lower_mark_eV": -10.1, "upper_mark_eV": -3.8}, "Sn 5p": {"electrons_per_atom": 2.5, "centre_eV": -3.66, "lower_mark_eV": -7.3, "upper_mark_eV": -1.1}}, "states_at_the_fermi_level_per_eV_per_atom": 0.4, "mean_states_per_eV_per_atom_in_ranges_from_the_fermi_level": {"−1.5 to 0 eV": 0.37, "−0.3 to 0 eV": 0.38, "0 to 0.3 eV": 0.46, "0 to 1.5 eV": 0.67}, "shares_at_the_fermi_level_percent": {"Rh 4d": 40, "Sn 5p": 33, "Zr 4d": 20, "Sn 5s": 4, "the rest": 3}, "states_at_the_fermi_level_per_eV_per_atom_of_its_element": {"Zr 4d": 0.88, "Rh 4d": 0.44, "Sn 5s": 0.032, "Sn 5p": 0.24}}, "structure": {"cell": {"a": 6.886, "c": 9.62}, "sites": [["Zr", "2a", 0, 0, 0], ["Rh", "8i", 0.1917, 0.1917, 0.4286], ["Sn", "4c", 0, 0.5, 0], ["Sn", "8i", 0.1545, 0.1545, 0.7109]], "relaxed_in": "r²SCAN", "starting_structure": "a calculated one from the Alexandria database"}, "ground_state": {"method": "r²SCAN", "program": "our DFT code", "energy_above_hull_meV_per_atom": 93, "magnetic_order": "none"}, "notes_on_the_results": {"notes": ["Within 1.5 eV of the Fermi level the density of states, per eV and atom and averaged over about 0.1 eV, is highest (0.95) at +1.25 eV. Within 1.5 eV of the Fermi level it is lowest (0.24) at −1.00 eV."]}, "run_times": {"this_property": ["Our DFT code, r²SCAN single point with density of states (11 atoms, 7×7×7 k-mesh, 14×14×14 k-mesh for the density of states): 40 s on 16 vCPUs (AMD EPYC)."]}}